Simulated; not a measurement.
{"formula": "VCrB4", "space_group": "Immm", "property": "magnetic ordering temperature, exchange couplings and magnons", "method": {"name": "r²SCAN linear response, with a classical Monte Carlo", "program": "The DFT code and UppASD 6.0.2"}, "notes": ["The spins are turned slightly, with all the electrons free to relax, and the energy is mapped on E = −Σ J e·e over pairs of unit vectors, so a positive J favours parallel spins.", "The model leaves out anisotropy, which can hold a collinear order against a small gain.", "The Curie–Weiss temperature is much rougher than an ordering temperature, and can have the wrong sign where couplings compete.", "A coupling's neighbours are the number of such pairs that an atom of its first site has, on average.", "The remaining notes are on the crystal's structure and ground state.", "r²SCAN puts the magnetic metals Cr, Fe and Co too low in energy beside many of their compounds, so one that has been made can seem unstable, most of all where that element is among its competing phases.", "r²SCAN can give a metal moments that are too large, or that the real one lacks, and can choose the wrong order."], "caution": "Some of these results are doubtful; see the notes after them.", "structure": {"cell": {"a": 2.969, "b": 5.124, "c": 6.21}, "sites": [["V", "2a", 0, 0, 0], ["Cr", "2c", 0.5, 0.5, 0], ["B", "8l", 0, 0.3334, 0.2496]], "relaxed_in": "r²SCAN", "starting_structure": "a calculated one from the Open Quantum Materials Database"}, "values": {"neel_temperature_K": null, "mean_field_temperature_K": null, "curie_weiss_temperature_K": 567, "model_keeps_the_order": false, "magnon_bandwidth_meV": null, "mean_spins_with_what_they_induce_μB": {"V": 0.66, "Cr": 1.94}, "chief_couplings": [{"pair": "V–Cr", "distance_Å": 2.96, "neighbours": 4, "spins": "opposed", "J_meV": -9.2}, {"pair": "V–Cr", "distance_Å": 3.11, "neighbours": 2, "spins": "parallel", "J_meV": 12.0}, {"pair": "V–Cr", "distance_Å": 4.3, "neighbours": 4, "spins": "parallel", "J_meV": -3.3}, {"pair": "V–V", "distance_Å": 2.97, "neighbours": 2, "spins": "parallel", "J_meV": -12.9}, {"pair": "Cr–Cr", "distance_Å": 2.97, "neighbours": 2, "spins": "parallel", "J_meV": 51.6}, {"pair": "Cr–Cr", "distance_Å": 5.12, "neighbours": 2, "spins": "parallel", "J_meV": -15.9}, {"pair": "Cr–Cr", "distance_Å": 6.0, "neighbours": 8, "spins": "opposed", "J_meV": 9.0}]}, "ground_state": {"method": "r²SCAN", "program": "dft", "energy_above_hull_meV_per_atom": 18, "magnetic_order": "antiferromagnetic", "kind_of_order_is_decided_in_this_method": false}, "notes_on_the_results": {"notes": ["In this calculation it is a metal.", "All of one atom's couplings add up to: V +75.2, Cr +127 meV. In such a sum each counts as positive where it favours this order. The model fades them out between 12 and 24 Å, and each sum is of the faded ones, though the chief couplings are given whole. Couplings that aren't listed change these sums markedly. In the model, parallel spins lie 23 meV per spin above this order, with the structure held.", "Cooled in UppASD, the model ends in a spiral or canted state, 11 meV per spin below this order. That gain is 18.3% of the cooled state's energy. In that state the V–Cr pairs at 3.11 Å that are parallel in this order have a mean cosine of −0.45, and the Cr–Cr pairs at 6.00 Å that are opposed in this order have a mean cosine of +1.00.", "In a classical Monte Carlo (UppASD) the cooled state orders at 540 K, against 735 K in mean field. Since that state isn't the collinear order that was calculated, neither of its temperatures is given as a value. Couplings from small turns may not hold so far from the calculated order, so they suggest only that turning some spins would lower it. Pairs with the small moments of V carry 46% of the couplings. Such moments change their size as they turn, which the model leaves out, so the temperatures are rough.", "The response is on a k-mesh of 1,000 points, with a smearing of 0.1 eV.", "A metal's distant couplings converge slowly. In our test on 142 metals of up to 16 atoms, by the force theorem, a k-mesh 1.5 times as fine, with the couplings faded out by 36 Å, changed the mean-field temperature by a median 1%. It changed those stiffnesses and magnon speeds that we would give as values by a median 3%, and one in ten by over 14%, and it reversed the order's stability against small turns in 9 of the metals.", "The remaining notes are on the crystal's structure and ground state.", "Another structure of this formula, one from the Materials Project in space group P6/mmm, lies 18 meV per atom below the crystal.", "The magnetic order is undecided, since the lowest states are too close to rank with confidence."]}, "run_times": {"this_property": ["r²SCAN single point (12 atoms, 168 k-points, spin-polarised, light settings): 9 s on 4 vCPUs (Intel Xeon).", "r²SCAN single point with exchange couplings (12 atoms, 1,000 k-points, spin-polarised): 13 min on 8 vCPUs (Intel Xeon).", "UppASD, classical Heisenberg Monte Carlo temperature scan with the model's ground state (4 spins and 4,860 couplings per cell, supercells of some thousands of spins): 15 min on 4 vCPUs (AMD EPYC).", "Together these used 2.7 vCPU-hours."]}}